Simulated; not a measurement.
{"formula": "CuAlCr4Se8", "space_group": "F-43m", "property": "dielectric response", "method": {"name": "r²SCAN finite displacements for the vibrations and the Born charges, by forces and Berry phases, and HSE06 perturbation theory for the electronic permittivity, at 0 K, in its magnetic order", "program": "dft", "known_error": "In our tests of this method on magnetic insulators in which HSE06 gave a value, most of them with a U, the electronic permittivity was typically 5% from the measured one (12 crystals, whose mean errors reached 10%), and the static one typically 7% (15, many measured at room temperature, whose mean errors reached 21%)."}, "notes": ["The indices and the reflectance, at normal incidence, hold well below the gap and above the vibrations, and the polarisability is by Clausius and Mossotti's relation.", "Tensors have x along a and y in the plane of a and b, and a Born tensor is that of the atom at its site's listed position, with a row for each direction of the field. An element's sites are numbered in the structure's order.", "The listed frequencies are harmonic, at Γ and transverse, with each degenerate set given once. Stability away from Γ wasn't calculated.", "The static permittivity is for a cell that keeps its shape, so it leaves out any part from a piezoelectric strain.", "The remaining notes are on the crystal's structure and ground state.", "r²SCAN can choose the wrong magnetic order, or give one to a crystal that really has none."], "caution": "Some of these results are doubtful; see the notes after them.", "structure": {"cell": {"a": 10.488}, "sites": [["Cu", "4a", 0, 0, 0], ["Al", "4c", 0.25, 0.25, 0.25], ["Cr", "16e", 0.6287, 0.6287, 0.6287], ["Se", "16e", 0.3827, 0.3827, 0.3827], ["Se", "16e", 0.8671, 0.8671, 0.8671]], "relaxed_in": "r²SCAN", "starting_structure": "a calculated one from the Materials Project"}, "values": {"static_permittivity": 11.2, "electronic_permittivity": 9.3, "ionic_permittivity": 1.93, "refractive_index": 3.05, "principal_refractive_indices": [3.049, 3.049, 3.049], "birefringence": 0.0, "reflectance_below_the_gap": 0.256, "electronic_polarisability_Å3_per_formula_unit": 50.6, "static_permittivity_tensor": [[11.2, 0, 0], [0, 11.2, 0], [0, 0, 11.2]], "electronic_permittivity_tensor": [[9.3, 0, 0], [0, 9.3, 0], [0, 0, 9.3]], "born_charges_e": [{"site": "Cu", "mean": 0.69}, {"site": "Al", "mean": 2.96}, {"site": "Cr", "mean": 2.0, "tensor": [[2.0, 0.5, 0.5], [0.5, 2.0, 0.5], [0.5, 0.5, 2.0]]}, {"site": "Se1", "mean": -1.91, "tensor": [[-1.91, -0.28, -0.28], [-0.28, -1.91, -0.28], [-0.28, -0.28, -1.91]]}, {"site": "Se2", "mean": -1.0, "tensor": [[-1.0, 0.13, 0.13], [0.13, -1.0, 0.13], [0.13, 0.13, -1.0]]}], "infrared_active_frequencies_cm-1": [101, 123, 170, 195, 263, 288, 338], "permittivity_that_each_adds": [0.11, 0.02, 0.05, 0.01, 0.83, 0.21, 0.69], "other_optical_frequencies_cm-1": [99, 141, 147, 150, 209, 230, 238, 241, 299], "highest_polar_longitudinal_frequency_cm-1": 353}, "ground_state": {"method": "r²SCAN", "program": "dft", "energy_above_hull_meV_per_atom": 0, "magnetic_order": "ferromagnetic"}, "notes_on_the_results": {"notes": ["Perturbation theory here doesn't take r²SCAN with spin, so the electronic permittivity is HSE06's, on the same structure. The DFT code puts the error of ε∞ from its k-points at 0.12, or 1.3% of its mean, which is within the 5% that we allow.", "Of the 1.93 that the ions add to the mean permittivity, 0.83 comes from the vibration at 263 cm⁻¹ (kinetic energy 73% Cr and 25% Se), 0.69 from that at 338 cm⁻¹ (79% Al and 15% Se) and 0.21 from that at 288 cm⁻¹ (73% Cr and 26% Se). The lowest vibration that adds 0.1 or more is at 101 cm⁻¹ (54% Cu and 37% Se), and adds 0.11. The polar vibrations' mean frequency, weighted by what each adds and taken over inverse squares, is 236 cm⁻¹.", "The lowest optical vibration's kinetic energy is 72% Se and 28% Cr, and the highest one's 79% Al and 15% Se.", "Where the gap without exact exchange is narrow or closed, as it is here, HSE06's electronic permittivity can be far off.", "For comparison, the crystal was relaxed again and calculated wholly in PBEsol, with a U of 2.8 eV on Cr. Its volume there is 1.1% smaller. Its gap on the k-mesh is then 0.31 eV. That gives a mean electronic permittivity of 13.53 and a static one of 15.0, with the lowest vibration at 90 cm⁻¹. That relaxation, and any run in PBEsol with phonons or Berry phases, count in this record's times, but not in its values.", "The remaining notes are on the crystal's structure and ground state.", "The gap depends on the magnetic order: on the k-points of the final runs in r²SCAN, an order with opposed spins at +2.2 meV per Cr has a gap about 0.4 eV wider than the given order's.", "Without a U, the gap in r²SCAN of a compound with moments on an open d shell can be several times too narrow."]}, "run_times": {"this_property": ["r²SCAN finite-difference Γ-point phonons with their ground state (14 atoms, 5×5×5 k-mesh, spin-polarised): 2.4 min on 16 vCPUs (AMD EPYC).", "r²SCAN single point with Berry-phase polarisation (14 atoms, 5×5×5 k-mesh, spin-polarised): 30 s on 4 vCPUs (AMD EPYC).", "r²SCAN single point with Berry-phase polarisation, 8 runs (14 atoms, 5×5×5 k-mesh, spin-polarised): 19 to 30 s each on 16 vCPUs (AMD EPYC), summing to 3.2 min.", "HSE06 single point (14 atoms, 3×3×3 k-mesh, spin-polarised): 36 s on 16 vCPUs (AMD EPYC).", "HSE06 DFPT permittivity and Born charges with their ground state (14 atoms, 3×3×3 k-mesh, 6×6×6 k-mesh for the field's response in a reduced basis, 2×2×2 k-mesh for the exact exchange in that response, spin-polarised): 24 min on 32 vCPUs (AMD EPYC).", "PBEsol+U single point, 14 runs (14 atoms, spin-polarised): from 6 s (16 k-points, light settings) to 27 s (3×3×3 k-mesh) on 4 vCPUs, summing to 3.5 min.", "PBEsol+U search for the lowest filling of the orbitals, 2 runs (14 atoms, 2×2×2 k-mesh, spin-polarised, light settings): 8 to 9 s each on 4 vCPUs.", "PBEsol+U relaxation (14 atoms, 4×4×4 k-mesh, spin-polarised, 5 steps): 29 s on 4 vCPUs (Intel Xeon).", "PBEsol+U single point with band energies, 3 runs (14 atoms, 5×5×5 k-mesh, spin-polarised): from 26 s (bands at 7 k-points) to 46 s (bands at 33 k-points) on 4 vCPUs (Intel Xeon), summing to 1.8 min.", "PBEsol+U DFPT Γ-point phonons, permittivity and Born charges with their ground state (14 atoms, 5×5×5 k-mesh, further k-points of its own for the field's response, spin-polarised): 3.1 min on 16 vCPUs (AMD EPYC).", "Together these used 16 vCPU-hours."]}}